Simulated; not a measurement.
{"formula": "La2Mo2C3", "space_group": "C2/m", "property": "Bader charges", "method": {"name": "r²SCAN, with Bader's analysis of the density", "program": "our DFT code", "known_error": "In our tests on over 100 crystals, our DFT code's and VASP's mean charges of an element differed by 0.01 e in the median, and by about 0.3 e at most, in perchlorates, where our DFT code's match a calculation with all the electrons."}, "notes": ["A Bader charge is not an oxidation state: in a salt it's usually smaller, and in an alloy it also counts how the atoms share the space.", "Our own script averages the atoms' charges, and gives any maximum of the density on a bond between two like atoms of a non-metal or metalloid to those atoms.", "Electrons between the atoms, as in an electride, count as an atom's unless the density has a maximum there."], "values": {"mean_charges_e": {"La": 1.44, "Mo": 0.97, "C": -1.6}, "mean_basin_volumes_Å3": {"La": 21.1, "Mo": 16.4, "C": 13.6}}, "structure": {"cell": {"a": 12.46, "b": 3.478, "c": 6.006, "beta": 117.24}, "sites": [["La", "4i", 0.397, 0, 0.1951], ["Mo", "4i", 0.1625, 0, 0.3183], ["C", "2a", 0, 0, 0], ["C", "4i", 0.2527, 0, 0.7196]], "relaxed_in": "r²SCAN", "starting_structure": "a calculated one, made by putting other elements into a structure from the Materials Project or the Crystallography Open Database and relaxing it with the learned potential PET-OMat"}, "ground_state": {"method": "r²SCAN", "program": "our DFT code", "energy_above_hull_meV_per_atom": 22, "magnetic_order": "none"}, "notes_on_the_results": {"notes": ["The remaining notes are on the crystal's structure and ground state.", "The crystal lies 22 meV per atom above another structure of this formula, one built by analogy with a form of Pr₂Mo₂C₃, in space group P2_1/c."]}, "run_times": {"this_property": ["Our DFT code, r²SCAN single point with Bader charges (7 atoms, 768 k-points): 28 s on 4 vCPUs (AMD EPYC)."]}}